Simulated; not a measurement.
{"formula": "Bi2MnFeO6", "space_group": "P1", "property": "magnetic ground state among collinear orders", "method": {"name": "r²SCAN+U (U = 1.7 eV on Mn and 2.5 eV on Fe)", "program": "dft", "known_error": "On oxides and halides with a U in our tests, it told rightly whether a magnet has a net moment or is an antiferromagnet in 158 of 184, missed measured ordered moments by 0.3 μB on average, and gave an order to 10 of 11 that really have none. Its competing phases and elements may have used any of our builds. Put on one zero, their energies agreed within 0.13 meV per atom in nine of ten, but about one magnetic run in fifty ended in another state."}, "notes": ["The moments are spins alone, and a site's is that within a sphere whose radius is about 0.4 of its atom's shortest bond.", "A label such as O1 counts that element's sites, in the structure's order.", "The values with spin–orbit coupling rest on a further run, with no atom moved and the spins started along c. All the others leave it out.", "In our tests on oxides, the gap in r²SCAN with a U missed measured ones by 0.5 eV on average, and was about as often too wide as too narrow.", "With a U, an order of the d orbitals can distort a crystal far more than it really does."], "caution": "Some of these results are doubtful; see the notes after them.", "structure": {"cell": {"a": 5.423, "b": 5.52, "c": 5.657, "alpha": 118.34, "beta": 117.73, "gamma": 90.63}, "sites": [["Bi", "1a", 0, 0, 0], ["Bi", "1a", 0.4735, 0.4887, 0.9839], ["Mn", "1a", 0.7601, 0.3389, 0.5587], ["Fe", "1a", 0.266, 0.8263, 0.5532], ["O", "1a", 0.0568, 0.1544, 0.561], ["O", "1a", 0.0979, 0.6517, 0.1023], ["O", "1a", 0.4394, 0.1134, 0.0545], ["O", "1a", 0.5261, 0.5977, 0.6461], ["O", "1a", 0.6001, 0.1294, 0.6733], ["O", "1a", 0.9528, 0.641, 0.557]], "relaxed_in": "r²SCAN+U (U = 1.7 eV on Mn and 2.5 eV on Fe)", "starting_structure": "a calculated one from the Alexandria database"}, "values": {"magnetic_order": "antiferromagnetic", "kind_of_order_is_decided_in_this_method": false, "net_moment_μB_per_formula_unit": 0.0, "site_moments_μB": {"Mn": [3.31, -3.31], "Fe": [3.89, -3.89], "O1": [0.04, -0.04], "O5": [0.07, -0.07], "O6": [0.1, -0.1], "O2": [0.1, -0.1], "O4": [0.08, -0.08]}, "with_spin_orbit": {"sizes_of_spin_moments_μB": {"Mn": 3.31, "Fe": 3.89}}, "without_it_on_the_same_k_points": {"sizes_of_spin_moments_μB": {"Mn": 3.31, "Fe": 3.89}}, "list_of_orders_from_another_structure_or_filling": [{"order": "the ground state's order (spins opposed in 2/3 of the Fe–Mn pairs at 3.96 Å and 2/3 at 3.99 Å)", "energy_meV_per_magnetic_atom": -58}, {"order": "spins opposed in 1/3 of the Fe–Mn pairs at 3.96 Å and 1/3 at 3.99 Å", "energy_meV_per_magnetic_atom": -38}, {"order": "spins opposed in 2/3 of the Fe–Mn pairs at 3.96 Å and 1/3 at 3.99 Å", "energy_meV_per_magnetic_atom": -9.1}, {"order": "spins opposed in 1/3 of the Fe–Mn pairs at 3.96 Å and 2/3 at 3.99 Å", "energy_meV_per_magnetic_atom": -6.4}, {"order": "Fe opposed to Mn (spins opposed in all of the Fe–Mn pairs at 3.96 Å and all at 3.99 Å)", "energy_meV_per_magnetic_atom": -0.2}, {"order": "parallel spins", "energy_meV_per_magnetic_atom": 0}]}, "ground_state": {"method": "r²SCAN+U", "program": "dft", "energy_above_hull_meV_per_atom": 29}, "notes_on_the_results": {"notes": ["By their coarse meshes of k-points, the list's energies can be several meV off.", "The runs in the list of orders had another structure, spin state or filling of the orbitals than the ground state, so their energies don't measure the coupling of its spins.", "The crystal's relaxation began in space group R3 with 10 atoms in the primitive cell, and didn't keep that symmetry.", "Spins are parallel out to 3.82 Å, and opposed in all of the Fe–Mn pairs at 3.85 Å and in none at 3.96 Å. The spins form alternating (110) layers, 2.9 Å apart. The pairs that O bridges at over 140° are Fe–O–Mn at 3.82 Å (154°) and 3.96 Å (156°), all parallel; and Fe–O–Mn at 3.84 to 4.23 Å (150 to 157°), all opposed.", "This is the lowest state found from eight collinear starts. The list's distances and energies, per Mn or Fe atom, are from rougher runs with fewer k-points, on the structure to which parallel spins first relaxed. With the two compared states relaxed and with the full k-points, this state lies 63 meV per Mn or Fe atom below parallel spins. The list leaves out further states, from +6.2 up. In the list, the states at −0.2 and 0 are metals.", "This order drops a symmetry axis through the Mn ions, whose partly filled d level can then take a filling of its orbitals that parallel spins may have missed. So its difference from parallel spins may not be a coupling of the spins, and the order is in doubt.", "Parallel spins gain 126 meV per Mn or Fe atom by a distortion that changes the crystal's symmetry, to which an opposed order led, and the comparison allows for that.", "The electrons with a U may settle in several states, and this is the lowest that a search found in this cell. The orbitals with a U have less symmetry than the starting structure, and the atoms were free to follow."]}}